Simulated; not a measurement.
{"formula": "Mn2P3O10", "space_group": "P-1", "property": "orbital make-up of the electronic states", "method": {"name": "r²SCAN+U (U = 1.7 eV on Mn), with Löwdin's projections of the states", "program": "our DFT code", "known_error": "In our tests on eleven compounds of Cr to Ni, VASP's U, which acts on other orbitals than our DFT code's, gave the d states 1 to 9 points more of the valence edge, in one made the lowest empty state another band's, and moved the d states' centre up by up to 0.4 eV and the anion's p down by up to 0.6 in the five where those were compared, while another choice of orbitals often changes a share by 10 to 60% of itself."}, "notes": ["Our DFT code projects the states on free atoms' orbitals, made orthogonal by Löwdin's method, and our own script averages over energy, so counts and shares are approximate.", "A shell's centre is the mean energy of the middle 80% of its filled states, over all its element's atoms, and its marks are the means around their 10% and 90% points. Its count includes its share of the bonds, so a formally empty shell has one too.", "What a shell has below the lowest energy that is counted, as in the 2s bands of N, O and F, is left out, so its count can be short.", "Energies are from the valence-band top, and states are counted down to −12 eV. A shell may have gaps between its marks, so its centre is a mean and needn't be a level. Weight in a distant band can pull a mark far out, and the centre too.", "The U lowers the filled states of the shell that it acts on and raises the empty ones, so these figures depend on its size.", "The shares of the highest filled and the lowest empty state are means over any states that are degenerate with them. Those within 0.3 eV can differ, since a flatter band nearby can outweigh that state.", "The rest of the states lies in shells that aren't named, such as most elements' outer s, or in no orbital, as between the atoms. Most metals' empty p shells aren't projected on, so their neighbours' counts and shares take in part of that weight.", "The remaining notes are on the crystal's structure and ground state.", "In our tests on oxides, the gap in r²SCAN with a U missed measured ones by 0.5 eV on average, and was about as often too wide as too narrow.", "r²SCAN+U can choose the wrong magnetic order, or give one to a crystal that really has none."], "caution": "The crystal's structure or ground state is in some doubt; see the notes after the results.", "values": {"filled_shells": {"Mn 3d": {"electrons_per_atom": 5.0, "centre_eV": -2.71, "lower_mark_eV": -5.9, "upper_mark_eV": -0.5}, "P 3p": {"electrons_per_atom": 1.1, "centre_eV": -6.26, "lower_mark_eV": -9.9, "upper_mark_eV": -2.9}, "O 2p": {"electrons_per_atom": 5.0, "centre_eV": -3.82, "lower_mark_eV": -7.6, "upper_mark_eV": -1.4}}, "shares_within_0.3_eV_of_the_valence_band_top_percent": {"Mn 3d": 53, "O 2p": 42, "P 3p": 1, "the rest": 4}, "shares_within_0.3_eV_of_the_conduction_band_bottom_percent": {"Mn 3d": 55, "O 2p": 36, "P 3p": 2, "the rest": 7}, "shares_of_the_highest_filled_state_percent": {"Mn 3d": 50, "O 2p": 45, "P 3p": 1, "the rest": 4}, "shares_of_the_lowest_empty_state_percent": {"Mn 3d": 57, "O 2p": 33, "P 3p": 2, "the rest": 8}, "other_spins_edge_below_the_valence_band_top_eV": 1.18, "other_spins_edge_above_the_conduction_band_bottom_eV": 2.28, "top_and_bottom_have_opposite_spins": false}, "structure": {"cell": {"a": 7.787, "b": 8.437, "c": 8.474, "alpha": 62.84, "beta": 70.95, "gamma": 72.26}, "sites": [["Mn", "2i", 0.0164, 0.2117, 0.2359], ["Mn", "2i", 0.4801, 0.741, 0.7995], ["P", "2i", 0.1887, 0.1017, 0.5668], ["P", "2i", 0.2262, 0.1051, 0.8895], ["P", "2i", 0.2949, 0.4064, 0.906], ["O", "2i", 0.0272, 0.181, 0.4743], ["O", "2i", 0.0733, 0.1194, 0.0496], ["O", "2i", 0.1268, 0.1743, 0.7272], ["O", "2i", 0.1332, 0.5369, 0.8329], ["O", "2i", 0.207, 0.8918, 0.6629], ["O", "2i", 0.2466, 0.3024, 0.1183], ["O", "2i", 0.3501, 0.2515, 0.8278], ["O", "2i", 0.3507, 0.9268, 0.9137], ["O", "2i", 0.3686, 0.1577, 0.4551], ["O", "2i", 0.4667, 0.4794, 0.8586]], "relaxed_in": "r²SCAN+U (U = 1.7 eV on Mn)", "starting_structure": "a calculated one from the Alexandria database"}, "ground_state": {"method": "r²SCAN+U", "program": "our DFT code", "energy_above_hull_meV_per_atom": 43, "magnetic_order": "ferromagnetic"}, "notes_on_the_results": {"notes": ["The remaining notes are on the crystal's structure and ground state.", "The crystal's relaxation began in space group C2/c with 30 atoms in the primitive cell, and didn't keep that symmetry.", "The electrons with a U may settle in several states, and this is the lowest that a search found in this cell."]}, "run_times": {"this_property": ["Our DFT code, r²SCAN+U single point with density of states (60 atoms, 3×3×3 k-mesh, 210-point k-mesh for the density of states, spin-polarised): 10 min on 16 vCPUs (AMD EPYC)."]}}